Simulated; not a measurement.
{"formula": "ZnBeSe2", "space_group": "I-42d", "property": "band gap", "method": {"name": "HSE06, without phonons or spin–orbit coupling, but for the values that name the coupling", "program": "dft", "known_error": "In our tests on 150 semiconductors to which it gave 1 to 4 eV, HSE06 missed the measured gap by 0.3 eV on average, and was up to about 1 eV too narrow in ionic ones."}, "notes": ["The change that spin–orbit coupling makes to the gap is from HSE06 made self-consistent with it.", "In our tests on 16 gaps under 4 eV, HSE06 with the coupling was 0.2 eV narrower than measured on average, and it can be 1 eV narrower in an ionic crystal."], "structure": {"cell": {"a": 5.434, "c": 10.708}, "sites": [["Zn", "4a", 0, 0, 0], ["Be", "4b", 0, 0, 0.5], ["Se", "8d", 0.2813, 0.25, 0.125]], "relaxed_in": "r²SCAN", "starting_structure": "a calculated one, made by putting other elements into a structure from the Materials Project or the Crystallography Open Database and relaxing it with the learned potential PET-OMat"}, "values": {"band_gap_eV": 3.61, "gap_type": "direct", "valence_top_at": "Γ", "conduction_bottom_at": "Γ", "least_direct_gap_eV": 3.61, "band_gap_with_spin_orbit_eV": 3.46, "least_direct_gap_with_spin_orbit_eV": 3.46}, "ground_state": {"method": "r²SCAN", "program": "dft", "energy_above_hull_meV_per_atom": 10, "band_gap_eV": 3.16, "magnetic_order": "none"}, "run_times": {"this_property": ["HSE06 single point with band energies (8 atoms, 32 k-points, bands at 1 k-point): 40 s on 16 vCPUs (Intel Xeon).", "r²SCAN+SOC single point with band energies (8 atoms, 36 k-points, with a search for the band edges): 5 s on one H100 GPU.", "HSE06+SOC single point (8 atoms, 32 k-points): 98 s on 16 vCPUs (AMD EPYC).", "Together these used 37 vCPU-minutes and 5 s of an H100."]}}